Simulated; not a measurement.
{"formula": "Cu2Te2O5Cl2", "space_group": "P-4", "property": "a calculation that gave no result", "of": {"calculation": "magnetocrystalline anisotropy", "settings": {"functional": "r2SCAN", "self-consistent": false}}, "method": {"name": "magnetocrystalline anisotropy, for the crystal as relaxed in r²SCAN+U (U = 3 eV on Cu)", "program": "dft"}, "notes": ["The remaining notes are on the crystal's structure and ground state.", "In our tests on ten oxides and oxychlorides of divalent Cu, the gap in r²SCAN with a U missed measured ones by 0.4 eV on average, and was from 1.0 too narrow to 0.4 too wide.", "r²SCAN+U can choose the wrong magnetic order, or give one to a crystal that really has none."], "structure": {"cell": {"a": 7.697, "c": 6.335}, "sites": [["Cu", "4h", 0.0426, 0.2273, 0.1549], ["Te", "4h", 0.1448, 0.3251, 0.6389], ["Cl", "4h", 0.2696, 0.405, 0.185], ["O", "2g", 0, 0.5, 0.7724], ["O", "4h", 0.0306, 0.7339, 0.4449], ["O", "4h", 0.0783, 0.1678, 0.857]], "relaxed_in": "r²SCAN+U (U = 3 eV on Cu)", "starting_structure": "a measured one from the Crystallography Open Database"}, "ground_state": {"method": "r²SCAN+U", "program": "dft", "energy_above_hull_meV_per_atom": 0, "magnetic_order": "antiferromagnetic"}, "notes_on_the_results": {"notes": ["The anisotropy is not settled, since the spins' response to spin–orbit coupling comes out unstable. An unstable response may be the method's fault, or the calculated collinear order may be no minimum."]}, "run_times": {"this_calculation": ["r²SCAN single point with force-theorem magnetic anisotropy, stopped by an error, 3 runs (44 atoms, 18 k-points, spin-polarised): 5.6 to 7.5 min each on 16 vCPUs (AMD EPYC), summing to 19 min."]}}